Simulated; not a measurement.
{"formula": "EuMoF6", "space_group": "R-3", "property": "optical response and colour of a metal", "method": {"name": "r²SCAN+U (U = 2.7 eV on Mo)", "program": "dft", "known_error": "In our tests on 21 metals, its reflectance near 633 nm missed the measured one by 4 percentage points in the median, but by 19 to 28 in copper, TiN and AuAl₂, and in an earlier test by 38 in VN."}, "notes": ["The spectrum is that of independent particles, without local fields or spin–orbit coupling. The free electrons' damping isn't calculated, but taken as 0.1 eV. The transitions between bands are smeared by 0.1 eV, and their lifetimes, which would smooth peaks and dips, are left out.", "A reflectance is a flat surface's at normal incidence, and the colour is that of its mirror reflection in daylight. They and ε are means over polarisations. The film is free-standing and has that mean ε, and the sunlight is AM1.5G. The sphere is far smaller than the wavelength, and a value for a range is a mean over photon energy.", "The lowest plasmon is taken as the first energy at which ε₁ rises through zero with an ε₂ under 2, or under 5 if that zero is sharp. The strongest peak of energy loss can lie far higher.", "The remaining notes are on the crystal's structure and ground state.", "r²SCAN can make the volume of a compound of divalent Eu 5% too small. It also binds trivalent Eu too weakly, by about 0.6 eV for each Eu atom beyond its usual error, in our test against measurement.", "r²SCAN+U can choose the wrong magnetic order, or give one to a crystal that really has none."], "caution": "The crystal's structure or ground state is in some doubt; see the notes after the results.", "structure": {"cell": {"a": 5.541, "c": 15.305}, "sites": [["Eu", "3a", 0, 0, 0], ["Mo", "3b", 0, 0, 0.5], ["F", "18f", 0.0213, 0.3884, 0.2452]], "relaxed_in": "r²SCAN+U (U = 2.7 eV on Mo)", "starting_structure": "a guess, made by putting other elements into another crystal's structure, and relaxing or resizing it with learned potentials"}, "values": {"unscreened_plasma_energy_of_free_electrons_eV": 0.32, "polarisation_of_plasmon_and_onset": "along c", "lowest_plasmon_eV": 0.82, "interband_onset_eV": null, "width_of_clear_window_above_plasmon_eV": 7.56, "reflectance_percent": {"450 nm": 4, "550 nm": 4, "633 nm": 3, "650 nm": 3}, "permittivity_at_633_nm": {"ε1": 2.1, "ε2": 0.0}, "interband_ε2": {"0.5 eV": 3.4, "0.75 eV": 0.56, "1 eV": 0.24, "1.25 eV": 0.01, "1.5 eV": 0.06, "2 eV": 0.0, "3 eV": 0.0, "5 eV": 0.13}, "colour_CIELAB": {"L*": 23, "a*": -1, "b*": -3, "C*": 3}, "sunlight_absorbed_by_an_opaque_piece_percent": 92, "daylight_through_a_10_nm_film_percent": 100, "width_of_hyperbolic_range_eV": null, "absorption_of_a_small_sphere_in_water_um2_per_um3": {"400 to 700 nm": 0.01, "700 to 1350 nm": 0.46}, "mean_interband_ε2_from_800_to_2500_nm": 0.66}, "ground_state": {"method": "r²SCAN+U", "program": "dft", "energy_above_hull_meV_per_atom": 46, "magnetic_order": "ferromagnetic", "kind_of_order_is_decided_in_this_method": false}, "notes_on_the_results": {"notes": ["The free electrons' plasma energy is 0.32 eV (0.3 across c and 0.4 along c). The plasmon is given for light polarised along c, where the crystal conducts best. With the transitions between bands, the lowest plasmon lies at 0.82 eV, where that polarisation's ε₁ rises through zero and ε₂, with the free electrons' part, is 0.53. By axis, the lowest plasmons are: 0.75 eV across c and 0.82 eV along c.", "Up to 8 eV, the mean ε₂ of the transitions between bands has local peaks of 0.38 at 4.2 eV and 0.89 at 6.3 eV. For light polarised along c, the ε₂ of the transitions between bands is already over 1 at 0.3 eV, the lowest energy that is looked at, so no onset is given. But it falls under 1 higher up. Counting only energies below 5 eV, it stays there longest from 0.74 eV, and that stretch ends at 8.38 eV. It stays under 1 from the plasmon up to 8.38 eV, which is a clear window of 7.56 eV.", "Between 0.5 and 5 eV, a small sphere of it in water absorbs with its most prominent peak at 0.65 eV, where its cross-section for each volume is 37 μm² per μm³ and ε is −3.3 + 0.71i for the polarisation that absorbs most. The sphere's plasmon needs ε₁ near −3.5 and a small ε₂.", "From 0.70 eV to 0.97 eV the crystal is hyperbolic: ε₁ is negative for one polarisation and positive for another, and in both larger in size than ε₂. The loss matters least at 0.76 eV, where ε is 0.09 + 0.39i across c and −0.73 + 0.75i along c. Its lower end is set by the positive ε₁, and just beyond it ε is 0.75 + 0.95i at 45° from a. Its upper end is set by the negative ε₁, and just beyond it ε is −0.20 + 0.20i at 47° from a.", "These are the figures of the magnetic order that is given, and can change much with that order. The plasma energy and colour can be far off if the moments are false. Its magnetic order, with its orbitals, has less symmetry than the structure, and so adds to any difference between polarisations. Domains, or warmth, would average that part out. r²SCAN+U misplaces the f levels of Eu, so the transitions from or to them are unreliable.", "The order of its spins splits polarisations that the structure makes alike, so its contrast between polarisations and any hyperbolic range may owe something to that order, and aren't given as values.", "The remaining notes are on the crystal's structure and ground state.", "Its Eu has a moment of about 6 μB, which marks it as trivalent, or nearly so. The real trivalent ion has no moment in its ground state, since its orbital moment, which is left out here, cancels its spin. r²SCAN+U also puts its one empty majority-spin 4f level at or just above the Fermi level, which closes any real gap or makes it far too narrow.", "The magnetic order is undecided, since the lowest states are too close to rank with confidence.", "In its magnetic order, a distortion strains the crystal by up to 2.5% and shifts atoms by up to 0.06 Å, which is averaged out in the structure that is given.", "r²SCAN puts europium's filled 4f states too high, which often closes a gap, and then makes its magnetic order unreliable. In that functional the crystal's electrons nearly fill whole bands, so the real one may well be a semiconductor."]}, "run_times": {"this_property": ["r²SCAN+U single point with independent-particle optics (8 atoms, 768 k-points, 99 bands, k·p interpolation between the k-points, spin-polarised): 2.4 min on 16 vCPUs (Intel Xeon)."]}}